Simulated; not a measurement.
{"formula": "RaCo(SO4)2", "space_group": "P-1", "property": "relaxed structure and formation energy", "method": {"name": "r²SCAN+U (U = 2.3 eV on Co)", "program": "dft", "known_error": "On oxides and halides with a U in our tests, it missed measured formation enthalpies by 0.03 eV per atom and volumes by 1% on average."}, "notes": ["DFT took every step of the relaxation. No distortion of lower symmetry was looked for, except any that an order of spins or orbitals brings, so the crystal may be unstable against one.", "The values with spin–orbit coupling rest on a further run, with no atom moved and the spins started along c. All the others leave it out.", "The hull is built from a list of measured and predicted phases of these elements, in the same method. Most of those were relaxed by a learned potential and then loosely by DFT, which in a few left the potential's cell as it was.", "The energies of the metals with a U, and of O₂, F₂ and Cl₂, each have a shift that is fitted to measured formation enthalpies.", "A label such as O1 counts that element's sites, in the structure's order.", "The crystal's structure is within 0.1 Å of space group C2/m.", "The formation energy is relative to bcc Ra, Co's fitted energy, orthorhombic S₈ and O₂'s fitted energy.", "Our list of phases has no other structure of this formula, so none was compared.", "Nearly all the compounds of Ra from which the hull is built are copies of like elements' compounds, so a missing competing phase is likelier than usual.", "Radium has no stable isotope, so this crystal is radioactive.", "Its gap is called direct or indirect in the zone of the magnetic cell, which is twice as large as the crystal's primitive cell and folds its bands.", "In our tests on oxides, the gap in r²SCAN with a U missed measured ones by 0.5 eV on average, and was about as often too wide as too narrow.", "r²SCAN+U can choose the wrong magnetic order, or give one to a crystal that really has none.", "With a U, an order of the d orbitals can distort a crystal far more than it really does."], "caution": "Some of these results are doubtful; see the notes after them.", "values": {"formation_energy_eV_per_atom": -2.013, "energy_above_hull_meV_per_atom": 20, "band_gap_eV": 3.78, "gap_is_direct": false, "least_direct_gap_eV": 3.81, "density_g_per_cm3": 4.57, "volume_Å3_per_atom": 14.45, "magnetic_order": "antiferromagnetic", "kind_of_order_is_decided_in_this_method": true, "net_moment_μB_per_formula_unit": 0.0, "formation_energy_with_spin_orbit_eV_per_atom": -2.012, "band_gap_with_spin_orbit_eV": 3.78, "dimensions_of_bonding": 3, "is_polar": false, "nearest_neighbours_Å": {"S–O": 1.45, "Co–O": 2.04, "Ra–O": 2.82}, "neighbours": {"Ra": "10 O at 2.82 to 3.17 Å", "Co": "6 O (2 at 2.04, 2 at 2.10 and 2 at 2.13 Å) [CoO₆ octahedron, angles 85 to 95°]", "S": "4 O (1 at 1.45 and 3 at 1.49 Å)", "O1 and O3": "1 S at 1.49 Å, 1 Co at 2.10 to 2.13 Å (S–O–Co 133 to 134°) and 1 Ra at 2.82 to 2.83 Å", "O2": "1 S at 1.45 Å and 1 Co at 2.04 Å (S–O–Co 149°)", "O4": "1 S at 1.49 Å and 3 Ra (1 at 2.90, 1 at 3.13 and 1 at 3.17 Å)"}, "shortest_distances_of_other_pairs_Å": {"Ra–Co": 3.99}, "lowest_mixture_of_other_formulas": [{"formula": "CoSO4", "space_group": "Cmcm", "share_of_atoms": 0.5, "formation_energy_eV_per_atom": -1.553, "structure_is_from": "the Materials Project"}, {"formula": "RaSO4", "space_group": "Pnma", "share_of_atoms": 0.5, "formation_energy_eV_per_atom": -2.513, "structure_is_by_analogy": true}], "energy_above_that_mixture_meV_per_atom": 20}, "structure": {"cell": {"a": 4.907, "b": 4.924, "c": 7.971, "alpha": 85.53, "beta": 85.1, "gamma": 64.75}, "sites": [["Ra", "1a", 0, 0, 0], ["Co", "1b", 0, 0, 0.5], ["S", "2i", 0.3732, 0.375, 0.2955], ["O", "2i", 0.2386, 0.708, 0.3073], ["O", "2i", 0.2442, 0.2416, 0.4301], ["O", "2i", 0.2947, 0.7453, 0.6922], ["O", "2i", 0.3199, 0.315, 0.1235]], "relaxed_in": "r²SCAN+U (U = 2.3 eV on Co)", "before_relaxation": {"source": "a guess, made by putting other elements into a structure that a learned potential had relaxed, and scaling its cell", "space_group": "C2/m", "cell": {"a": 8.439, "b": 5.213, "c": 7.81, "beta": 94.08}, "sites": [["Ra", "2a", 0, 0, 0], ["Co", "2c", 0, 0, 0.5], ["S", "4i", 0.3647, 0, 0.7119], ["O", "4i", 0.2345, 0, 0.5808], ["O", "4i", 0.3118, 0, 0.8894], ["O", "8j", 0.0349, 0.2678, 0.3044]]}}, "notes_on_the_results": {"notes": ["The crystal's relaxation began in space group C2/m with 12 atoms in the primitive cell, and didn't keep that symmetry.", "Through its 10 O, Ra shares edges with 6 Ra, 2 Co and 4 S, and corners with 2 S. Through its 6 O, Co shares edges with 2 Ra, and corners with 6 S. Through its 4 O, S shares edges with 2 Ra, and corners with 1 Ra and 3 Co.", "Occupations of the d shells' natural orbitals, out of 1 for each spin, with U = 2.3 eV on Co: Co, majority 1.00 × 3, 0.99 × 2 and minority 1.00, 0.99, 0.10, 0.09, 0.03.", "The electrons with a U may settle in several states, and this is the lowest that a search found in this cell. The orbitals with a U have less symmetry than the starting structure, and the atoms were free to follow."]}, "run_times": {"relaxation_and_ground_state": ["r²SCAN+U single point, 11 runs: from 30 s (12 atoms, 60 k-points, light settings) to 4.8 min (12 atoms, 60 k-points, spin-polarised) on 4 vCPUs (Intel Xeon), summing to 16 min.", "r²SCAN+U single point, 10 runs (spin-polarised): from 16 s (24 atoms, 36 k-points, light settings) to 3.6 min (24 atoms, 128 k-points) on 16 vCPUs (Intel Xeon), summing to 6.8 min.", "r²SCAN+U search for the lowest filling of the orbitals, 4 runs (spin-polarised, light settings): from 66 s (24 atoms, 12 k-points) to 5.3 min (12 atoms, 18 k-points) on 4 vCPUs (Intel Xeon), summing to 13 min.", "r²SCAN+U relaxation, 6 runs (12 atoms, spin-polarised): from 1.7 min (60 k-points, 3 steps) to 3.6 min (60 k-points, 18 steps) on 16 vCPUs (Intel Xeon), summing to 17 min.", "r²SCAN+U single point with band energies, 3 runs (24 atoms, spin-polarised): from 43 s (16 k-points, bands at 12 k-points) to 3.3 min (128 k-points, bands at 146 k-points) on 16 vCPUs (Intel Xeon), summing to 7.0 min.", "r²SCAN+U+SOC single point with band energies (24 atoms, 16 k-points, bands at 12 k-points): 3.7 min on 16 vCPUs (Intel Xeon).", "Together these used 11 vCPU-hours."]}}